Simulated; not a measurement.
{"what": "The least recoil energy that knocks HfF off a surface, as in sputtering and in the ion step of plasma atomic layer etching", "surface": "bare amorphous HfO₂, then modified (O replaced by 2 F: 1 in the cell, or 0.8 per nm²)", "kick": "It's given to the group HfF, led by its Hf, with ligands that it shared with its neighbours, along the outward normal. All its atoms get the same velocity, whereas a real collision usually hits one. Of a recoil of the Hf alone, only 90% would be the motion of the group as a whole, so its threshold could be quite different.", "series": "Other records change the material, its ending, the modifier, its coverage, the kicked atoms or the angle.", "method": "Born–Oppenheimer molecular dynamics in plane-wave PAW DFT, with r²SCAN in VASP, a cutoff of 400 eV and no dipole correction. It has Γ alone, Gaussian smearing of 0.08 eV, whose free energy it follows, and the PAW files F, H, Hf_pv and O.", "search": "The kicked atoms are given one common velocity, and the rest start still, at 0 K. Velocity Verlet moves them on VASP's forces, with no thermostat and a time step that keeps each move under about 0.1 Å. As bonds stretch, the electrons are solved again from spin-polarised starts, and a lower state is taken. A trial near the threshold then goes back to about where that state became the lower. The energy that it still gains is added to the outward motion of the kicked atoms and their ligands. A trial ends once the leading atom has turned back, or has come clear, with whatever it carries, by 2.5 Å more than the covalent radii's sum and at least 4 Å, or by 0.8 Å less once it's over the whole slab and pulled by under 0.2 eV/Å. One that does neither in 1.6 ps or 700 steps, or that nears the slab's next image, counts as not leaving. One that is clear counts as leaving if it has energy to spare. That is its kinetic energy along the normal, less the binding that remains and the numerical drift of the total energy, of which a hot molecule, or one with atoms that weren't kicked, is charged only its rise's share. The binding comes from the slab and the fragment calculated apart, each neutral and as it stands. Kicks are tried until one that takes it off and one that doesn't lie within 6%. That assumes that a stronger kick never does less, which can fail where the atom runs into others or can take them with it.", "limits": "This is one site and one direction, and counts only the first flight. What leaves is taken to be neutral, and the electrons stay in their lowest state that was found. Their total spin is free to change, which a real flight may be too quick for, and would then cost more. There are no vibrations, which would spread the threshold, and no spin–orbit coupling, which would lower it for a heavy open-shell atom. It isn't the ion energy at which sputtering begins, since an ion passes on only part of its energy, and that has to be turned outwards.", "check_against_measurements": "Three thresholds in r²SCAN were checked against electron-beam damage. A threshold's largest part is the energy to free an atom, which was checked by 24 elements' cohesive energies, without zero-point or spin–orbit terms. In r²SCAN those are a mean of 0.36 eV (6%) off, and the differences between elements 0.51 eV (25%), of which 94% have the right sign. The three thresholds meet the marks that were set beforehand, and those differences miss theirs, of 20%. Neither check has a surface of this sort, so it's unchecked.", "slab": "Hf₂₈F₂H₆O₅₈, over 119 Å². The slab was cut from a glass that the learned potential PET-MAD-S 1.6 quenched from the melt, and that r²SCAN+rVV10 relaxed to zero stress. Its lower part is held, and carries three split water molecules. That potential placed the water, and annealed the slab, and r²SCAN+rVV10 then chose among several forms. Of the surface before its modification: This is one patch of 1.2 nm² of one glass, whose sites differ from each other and from other patches'. The modified layer is the lowest, in r²SCAN+rVV10 in our DFT code, of those that learned potentials proposed after 5,332 trial structures. A plasma leaves a layer that is less ordered, and often thicker. Its lattice is r²SCAN+rVV10's, from our DFT code. Its free atoms were relaxed in r²SCAN in VASP, to a largest force of 0.03 eV/Å.", "threshold_in_r²SCAN": {"no_threshold": "The search was stopped unfinished, for want of computing time. A kick of 38.44 eV didn't take the Hf off."}, "doubts": ["Some of these results are doubtful; see the notes after them."], "the_kicked_atoms": {"about": "In r²SCAN, before the kick. Bonds are judged by distance, up to 1.25 times the covalent radii's sum, but none is counted between a compound's cations, and only one for an H on a non-metal. Bader's charges scatter by about 0.1 e between like atoms.", "kicked_mass_Da": 197.5, "depth_of_the_Hf_under_the_highest_atom_Å": 2.48, "bonds_to_the_rest_Å": {"Hf–O": [2.08, 2.11, 2.16, 2.18, 2.24, 2.25], "F–Hf": [2.14]}, "bonds_within_the_group_Å": {"Hf–F": [2.18]}, "in_the_way": "Going straight, a kicked Hf would pass 1.90 Å from O 89. They're 2.16 Å apart at rest, and their covalent radii sum to 2.41. So it probably has to squeeze past, and the threshold may not be a measure of its bonds alone.", "Bader_charges_e": {"the_kicked_Hf": 2.68, "the_whole_group": 1.92, "mean_of_the_atoms_that_hold_it": {"Hf": 2.6, "O": -1.31}}, "the_slab's_gap_on_these_k_points_eV": 4.4}, "frozen_removal_energy": {"about": "The energy to take the kicked atoms far away with every atom frozen, theirs and the slab's, as single points on the r²SCAN structure. The slab and the free atoms are each neutral, and each the lowest that a few starting spins led to. The other methods start from r²SCAN's electronic states, and only rVV10 has long-range dispersion. Nothing relaxes, so it's more than a desorption energy.", "eV": {"r²SCAN": 21.75, "r²SCAN+rVV10": 22.15, "PBEsol": 21.38, "RPBE": 18.96, "HSE06": 21.85}, "the_methods": "agree that it costs energy", "spread_eV": 3.19, "spread_%_of_r²SCAN's": 14.7, "moments_in_r²SCAN_μB": {"free HfF": 1, "the slab that is left": 3.0}}, "trials_in_r²SCAN": [{"kick_eV": 30.75, "outcome": "the Hf turned back", "after_fs": 465, "steps_calculated": 222, "highest_rise_of_the_group's_centre_Å": 8.03, "drift_of_the_total_energy_%_of_the_kick": 3.7}, {"kick_eV": 38.44, "outcome": "the Hf turned back", "after_fs": 615, "steps_calculated": 310, "highest_rise_of_the_group's_centre_Å": 10.59, "gained_by_changes_of_spin_state_eV": 0.03, "drift_of_the_total_energy_%_of_the_kick": 2.5}], "tests_of_the_method": {"The frozen removal energy in r²SCAN on a shifted 2×2 mesh": {"eV": 21.75, "difference_eV": 0.0, "difference_%": 0.0}}, "structure": {"about": "In Å, with atoms counted from 0.", "cell": [[11.045, 0.0, 0.0], [-0.301, 10.819, 0.0], [0.0, 0.0, 25.2]], "symbols": ["O", "O", "O", "Hf", "Hf", "O", "O", "O", "Hf", "O", "Hf", "Hf", "O", "O", "O", "O", "O", "Hf", "O", "Hf", "Hf", "O", "O", "O", "O", "O", "O", "Hf", "O", "O", "Hf", "O", "Hf", "Hf", "O", "Hf", "O", "O", "O", "Hf", "O", "H", "H", "O", "H", "H", "O", "H", "H", "O", "Hf", "O", "O", "O", "O", "O", "Hf", "Hf", "O", "O", "Hf", "O", "O", "Hf", "O", "O", "O", "O", "Hf", "O", "Hf", "O", "Hf", "O", "O", "O", "O", "Hf", "Hf", "O", "Hf", "Hf", "O", "O", "O", "O", "Hf", "O", "O", "O", "Hf", "O", "F", "F"], "positions": [[4.261, 1.958, 4.916], [9.528, 8.735, 4.066], [10.165, 4.413, 4.75], [1.026, 4.792, 4.981], [-0.088, 9.996, 4.558], [4.146, 7.474, 2.655], [6.901, 8.256, 4.61], [1.971, 3.436, 3.627], [3.057, 7.979, 4.209], [5.046, 4.194, 6.951], [2.333, 1.742, 4.914], [5.618, 2.347, 6.356], [9.872, 0.572, 5.287], [7.57, 2.533, 5.751], [1.544, 9.102, 3.87], [0.983, 5.385, 6.872], [2.018, 6.307, 4.3], [8.725, 8.243, 5.782], [9.403, 6.454, 6.39], [8.717, 4.309, 6.109], [5.617, 9.168, 6.042], [10.53, 9.066, 6.431], [4.279, 2.08, 8.061], [5.564, 0.263, 6.567], [1.72, 0.124, 5.932], [3.958, 7.954, 6.117], [6.887, 7.56, 6.973], [8.797, 1.012, 6.78], [7.66, 9.826, 6.836], [9.74, 2.813, 7.216], [-0.152, 6.857, 7.828], [7.726, 4.499, 7.956], [0.732, 10.249, 7.7], [0.517, 3.438, 7.92], [1.548, 3.061, 6.13], [6.206, 5.764, 7.69], [1.466, 8.172, 7.661], [6.846, 1.814, 8.203], [5.192, 9.052, 8.168], [3.387, 7.977, 8.179], [6.962, 5.309, 5.578], [6.879, 6.044, 4.958], [6.892, 8.544, 3.691], [1.034, 0.885, 3.479], [0.503, 1.544, 3.021], [2.618, 3.776, 3.006], [4.565, 9.685, 4.312], [4.377, 10.627, 4.22], [3.936, 6.808, 2.0], [4.176, 6.141, 8.31], [4.02, 3.956, 8.749], [9.419, 8.09, 8.834], [9.934, 0.194, 8.286], [10.332, 5.052, 8.616], [5.774, 4.427, 9.621], [2.798, 10.189, 8.557], [5.146, 0.289, 8.637], [7.392, 8.712, 8.741], [0.976, 1.489, 8.365], [3.836, 2.831, 10.58], [7.474, 3.132, 9.612], [-0.055, 3.127, 10.183], [0.47, 6.848, 9.941], [5.079, 4.268, 11.736], [6.789, 6.885, 9.403], [0.47, 9.939, 9.714], [4.462, 0.189, 10.523], [6.684, 10.437, 9.565], [10.747, 1.05, 10.013], [8.407, 4.717, 10.685], [10.398, 5.157, 10.602], [8.744, 1.657, 10.392], [2.272, 10.096, 10.747], [2.051, 4.053, 9.128], [6.317, 2.557, 11.191], [7.924, 8.66, 10.939], [3.063, 8.131, 10.246], [10.289, 8.552, 10.793], [7.591, 6.542, 11.191], [4.512, 2.951, 13.097], [7.672, 10.757, 11.248], [5.001, 1.271, 12.15], [1.556, 1.244, 11.092], [9.693, 10.443, 11.4], [6.625, 0.249, 12.611], [0.964, 4.939, 11.804], [1.941, 3.278, 10.995], [9.585, 6.788, 11.653], [3.426, 5.239, 11.153], [1.042, 8.654, 11.789], [2.106, 6.791, 11.463], [6.256, 5.769, 12.322], [2.764, 7.024, 13.227], [3.379, -0.034, 12.654]], "held_atoms": [0, 1, 2, 3, 4, 5, 6, 7, 8, 9, 10, 11, 12, 13, 14, 15, 16, 17, 18, 19, 20, 21, 22, 23, 24, 25, 26, 27, 28, 29, 30, 31, 32, 33, 34, 35, 36, 37, 38, 39, 40, 41, 42, 43, 44, 45, 46, 47, 48], "kicked_atoms": [72, 93], "direction_of_the_kick": [0, 0, 1], "moves_of_over_0.2_Å_by_the_end_of_the_trial_at_38.44_eV": {"O 49": [-0.14, -0.09, 0.13], "Hf 50": [-0.18, 0.21, -0.02], "O 51": [-0.22, -0.2, -0.19], "O 52": [-0.86, 0.13, 0.28], "O 53": [0.21, 0.11, 0.14], "O 54": [-0.32, -0.08, 0.1], "O 55": [0.03, -0.04, -0.21], "Hf 56": [-0.27, 0.03, -0.11], "Hf 57": [-0.14, 0.18, 0.03], "O 58": [-0.23, -0.03, -0.06], "O 59": [-0.38, 0.17, 2.08], "Hf 60": [-0.42, 0.05, 0.03], "O 61": [-0.02, 0.0, 0.39], "O 62": [-0.44, 0.34, 0.26], "Hf 63": [0.21, -1.37, 2.02], "O 64": [-0.25, 0.12, 0.13], "O 65": [-0.49, -0.04, -0.3], "O 66": [1.84, 3.03, 8.24], "O 67": [-0.99, 0.14, 0.53], "Hf 68": [-0.38, 0.01, -0.08], "O 69": [-0.21, -0.08, -0.04], "Hf 70": [-0.26, -0.03, 0.21], "O 71": [-0.09, 0.32, 0.21], "Hf 72": [1.67, 3.87, 10.14], "O 73": [-0.01, -0.39, 0.46], "O 75": [-0.18, 0.47, -0.16], "O 76": [-0.28, -0.22, -0.17], "Hf 77": [-0.61, 0.29, -0.19], "Hf 78": [-0.49, -0.44, 0.17], "O 79": [0.41, 0.39, 2.91], "Hf 80": [-0.9, 0.8, 0.26], "Hf 81": [-0.19, 2.33, 5.74], "O 82": [2.37, 3.63, 10.0], "O 83": [0.07, 0.19, 0.16], "O 84": [-0.6, 0.67, 0.77], "O 85": [-0.35, 0.2, 0.2], "Hf 86": [0.09, 0.58, 0.58], "O 87": [-0.61, -0.07, 0.02], "O 88": [-0.56, 0.23, 0.33], "O 89": [2.47, 4.51, 7.5], "Hf 90": [-0.55, 0.33, -0.05], "O 91": [0.21, -0.89, 0.59], "F 92": [-1.86, 1.02, -0.22], "F 93": [-0.16, 2.24, 9.4]}}, "notes_on_the_results": {"doubts": ["At 38.44 eV the Hf rose 7.7 Å over the slab before it turned back, with a string of other atoms. Every cell is kicked alike, so this cell may be too small for that."]}, "run_times": ["r²SCAN relaxation in VASP (94 atoms): 782 s on 16 vCPUs (Intel Xeon).", "single point in VASP (r²SCAN), 4 runs (92 to 94 atoms): 127 to 1,537 s each on 16 vCPUs (AMD EPYC, Intel Xeon).", "single points of a free atom or molecule in VASP, in several spin states (r²SCAN) (2 atoms): 176 s on 16 vCPUs (AMD EPYC).", "a leg of a r²SCAN trajectory in VASP, 22 runs (94 atoms): 1,311 to 8,444 s each on 16 vCPUs (AMD EPYC, Intel Xeon).", "single points in VASP (r²SCAN, r²SCAN+rVV10, PBEsol, RPBE), 2 runs (92 to 94 atoms): 938 to 947 s each on 16 vCPUs (AMD EPYC, Intel Xeon).", "single points of a free atom or molecule in VASP, in several spin states (r²SCAN, r²SCAN+rVV10, PBEsol, RPBE) (2 atoms): 623 s on 16 vCPUs (AMD EPYC).", "r²SCAN single point in VASP, with Bader's charges by critic2 (94 atoms): 159 s on 16 vCPUs (Intel Xeon).", "single points in VASP (r²SCAN, HSE06), 2 runs (92 to 94 atoms): 714 to 3,087 s each on 16 vCPUs (AMD EPYC, Intel Xeon).", "single points of a free atom or molecule in VASP, in several spin states (r²SCAN, HSE06) (2 atoms): 238 s on 16 vCPUs (AMD EPYC)."]}